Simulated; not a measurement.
{"formula": "ZnTiO3", "space_group": "R-3", "property": "point defect", "of": {"defect": "Zn vacancy"}, "method": {"name": "r²SCAN supercell at one k-point, searched from several starting structures in PBEsol, corrected for its size, and set against HSE06's band edges, with the energies of the states that are stable or nearly so from a larger supercell of 190 atoms", "program": "VASP 6.6.1, with our DFT code for the band edges and the permittivity, and pydefect 0.10.1 for the correction", "known_error": "This sort of defect wasn't checked systematically, but donors' levels deeper than 0.1 eV were 0.4 eV from measured ones on average, and anion vacancies' 0.6 eV; formation energies were 0.5 eV off for Schottky and Frenkel pairs, nearly all in halides, and a like calculation of neutral oxygen vacancies was 0.8 eV off; those tests had no larger supercell."}, "notes": ["Charges from +4 to −2 were calculated, in a supercell of 80 atoms whose images lie 10.1 Å apart. There, at one mean-value k-point, away from Γ, VASP relaxed 41 defect structures with PBEsol, and then, with r²SCAN, the best at each charge that the defect held. A relaxation stops, often at its first step in the second functional, once it is predicted to gain under 4 meV more in the first or 8 meV in the second, and that gain is counted. One that runs out of steps may have up to 50 meV left. The size correction (after Kumagai and Oba) uses a static permittivity of 20 to 26 by axis.", "At a charge of 0 or above, the vacancy's holes can bond the anions around it in many ways. So further starting structures brought those anions together, or moved one towards the empty site. The most promising new structures, if any, were also relaxed in r²SCAN, and count where it finds them clearly lower. A still lower one isn't ruled out.", "Each charge's spin was chosen at a k-point that splits degenerate levels, and in PBEsol unless another came close there, so a higher one may be the true one. Only the nearest neighbours are listed, so longer bonds may be left out. In such a compound of Ti, HSE06's gap may be too wide as well as too narrow, and the levels' depths err with it. The edges' error also passes into the formation energies of charged states, and of those with a shallow or localised carrier.", "The remaining notes are on the crystal's structure and ground state.", "In a wide-gap oxide of Ti, V, Nb, Ta, Mo or W, the gap in r²SCAN is typically 0 to 15% below the measured edge of absorption, by our tests."], "caution": "Some of these results are doubtful; see the notes after them.", "values": {"host_band_gap_eV": 4.77, "stable_charges": [3, 2, -2], "further_charges_may_be_stable": true, "transition_levels": [{"charges": "+3/+2", "above_valence_band_eV": 0.93, "below_conduction_band_eV": 3.84}, {"charges": "+2/-2", "above_valence_band_eV": 1.09, "below_conduction_band_eV": 3.68}], "formation_energy_with_fermi_level_at_valence_band_top_eV": {"+3": 0.79, "+2": 1.72, "+1": 3.04, "0": 4.31, "-2": 6.08}, "formation_energy_with_fermi_level_in_mid_gap_eV": 1.31, "growth_for_these_energies": {"favours_the_defect": "most", "chemical_potentials_from_elements_at_0_K_eV": {"Zn": -2.17}, "in_equilibrium_with": ["the phases into which the crystal would decompose, in its place", "O₂ gas at 1000 K and 1 bar", "solid ZnO from the Materials Project"]}, "opposite_growth": {"chemical_potentials_from_elements_at_0_K_eV": {"Zn": 0.0}, "in_equilibrium_with": ["the phases into which the crystal would decompose, in its place", "elemental Zn"], "adds_to_formation_energy_eV": 2.17}, "unpaired_electrons": {"+3": 1, "+2": 2, "-2": 0}, "capture_of_a_carrier": {"charge_before": 2, "captures": "electron", "zero_phonon_line_eV": 3.45, "relaxation_energy_eV": 1.51, "mean_phonon_energy_meV": null, "huang_rhys_factor": null, "classical_barrier_to_nonradiative_capture_eV": null, "emission_peak_if_radiative_eV": 1.95, "emission_width_at_300_K_eV": 0.86}}, "structure": {"cell": {"a": 5.071, "c": 13.874}, "sites": [["Zn", "6c", 0, 0, 0.1395], ["Ti", "6c", 0, 0, 0.3542], ["O", "18f", 0.0163, 0.3702, 0.9209]], "relaxed_in": "r²SCAN", "starting_structure": "a calculated one from the Materials Project"}, "ground_state": {"method": "r²SCAN", "program": "our DFT code", "energy_above_hull_meV_per_atom": 9, "magnetic_order": "none"}, "notes_on_the_results": {"notes": ["Aligned by the mean electrostatic potential, HSE06's valence-band top lies 0.78 eV below r²SCAN's, and its conduction-band bottom 0.54 eV above r²SCAN's, whose gap is 3.45 eV with the supercell's settings. Unless it is said below, a deep level stays put while those edges move, so its depth changes by that edge's shift.", "With r²SCAN, VASP also relaxed the states that are stable or nearly so in a larger supercell, of 190 atoms whose images lie 13.6 Å apart, and corrected them likewise. That changed their energies by +0.08 eV at +3, +0.13 eV at +2, +0.16 eV at +1, +0.09 eV at 0, +0.02 eV at −1 and 0.00 eV at −2. The results include those changes, while the structures, the relaxation that follows a capture and any other state's energy are the first cell's. Counting from the valence-band top, the first cell alone gave (+3/+2) at 0.87 eV; (+2/−2) at 1.12 eV.", "The level (+2/−2) takes more than one electron at once (negative U), and there the charge +1 lies 0.23 eV higher, 0 lies 0.41 eV higher and −1 lies 0.38 eV higher with its hole self-trapped (and its self-interaction taken out).", "At a charge of −2, its 6 nearest O (at first 2.02 to 2.23 Å away) move about 0.1 Å outwards. At a charge of +2, with two unpaired electrons and 85% of the atoms' spin on two O, one O atom nearby moves 1.9 Å, into the empty site, and then has 1 O at 1.24 Å. At a charge of +3, with one unpaired electron and 87% of the atoms' spin on three O, one O atom nearby moves 2.0 Å, into the empty site, and then has 2 O at 1.34 to 1.38 Å.", "At a charge of 0 it or the atoms near it can rearrange, but the best such structure that was found misses being stable by 0.41 eV where it comes nearest: its 6 nearest O (at first 2.02 to 2.23 Å away) move by up to 0.2 Å outwards and 0.3 Å inwards, and two O have formed a bond of 1.48 Å.", "These energies put the crystal 9 meV per atom above its competing phases of other formulas, which is within the functional's error, so it is taken as level with them, which narrows the chemical potentials' range or fixes them.", "At a charge of +2 the defect can capture an electron from the conduction-band bottom, which frees 3.45 eV. The atoms then rearrange, by 9.8 amu^½ Å in mass-weighted distance, and give 1.51 eV to phonons, so the emission peaks at 1.95 eV. Of that relaxation, 0.28 eV is the correction for the cell's size, mostly for the ions' polarisation beyond it. The motion and its forces are only those within the cell. An atom moves by 1.5 Å or more, so that distance is too long if a like site lies nearer. By the forces that set off that motion, the phonons' mean energy is 80 meV, and so the Huang–Rhys factor is 19. That makes the band 0.82 eV wide at half its height in the cold, and 0.86 eV at 300 K. The two states' parabolas cross 0.63 eV up, which is the classical barrier to capture without light. Any error in HSE06's gap passes into these energies. This capture is at the level (+2/+1), 1.32 eV above the valence-band top and 3.45 eV below the conduction-band bottom. That isn't among the levels above, since the state at a charge of +1 misses being stable by 0.23 eV where it comes nearest. In that state, with one unpaired electron and 90% of the atoms' spin on two O, one O atom nearby moves 1.0 Å, and then has 1 O at 1.33 Å, while one other O atom moves 0.6 Å. One pair of parabolas doesn't describe so long a move, so the phonons' energy, the Huang–Rhys factor and the barrier can't be trusted. The electron is taken from its band's edge, though by this method it first traps itself in this crystal, by 0.50 eV, which would lower the zero-phonon line by as much. In our tests in GaN, this method's emission peaks were 0.15 to 0.9 eV too low.", "These further numbers aren't settled. A state at a charge of +4 isn't counted, since this method can't put a further, loosely held hole on the same footing as the trapped first one. If it is counted, then by r²SCAN's own states, at +4, +3, +2, +1, 0, −1 and −2, without the trapped one, (+4/+3) lies 0.45 eV above the valence-band top.", "With the Fermi level at the valence-band top, Ti on Zn's site and a distant vacancy of Ti together cost 1.9 eV less, so there this vacancy may turn into such a pair.", "With the Fermi level at the valence-band top, the formation energy is 5.37 eV at a charge of −1. By these runs that charge is never stable.", "O₂ is taken as no richer than at 1000 K and 1 bar, and all else is at 0 K. With the Fermi level less than 1.73 eV below the conduction-band bottom its energy is below zero, so it would form until it had pushed the Fermi level back.", "The remaining notes are on the crystal's structure and ground state.", "Only estimates put some other structures of this formula higher, so one may still be lower. They rest partly on a stored DFT result in our DFT code's r²SCAN, and partly on structures that a learned potential relaxed, and DFT didn't."]}, "run_times": {"this_property": ["Our DFT code, r²SCAN single point (10 atoms, 98 k-points): 4 s on 4 vCPUs (AMD EPYC 9R14).", "Our DFT code, HSE06 single point with band energies (10 atoms, 4×4×4 k-mesh, bands at 4 k-points): 33 s on 16 vCPUs (AMD EPYC).", "Our DFT code, r²SCAN single point with band energies (10 atoms, 6×6×6 k-mesh, bands at 4 k-points): 7 s on 4 vCPUs (AMD EPYC).", "Our DFT code, r²SCAN DFPT Γ-point phonons, permittivity and Born charges with their ground state (10 atoms, 98 k-points, further k-points of its own for the field's response): 13 s on 16 vCPUs (AMD EPYC).", "pydefect, finite-size charge corrections, 56 runs: 2 to 3 s each on 4 vCPUs, summing to 2.1 min.", "Its runs, timed or not, include those on the perfect crystal, and any on an element, but not those behind its hull of competing phases."]}}